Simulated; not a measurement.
{"formula": "Mg3WN3", "space_group": "Cmcm", "property": "electric field gradients and quadrupole couplings", "method": {"name": "r²SCAN", "program": "dft", "known_error": "In our tests on 74 crystals, 83 quadrupole couplings of various elements lay typically 10% from the measured ones, and within 25% four times in five, though small ones can be far off."}, "notes": ["The gradients are for atoms at rest. Vzz is the tensor's principal value of largest size. A coupling is the size of eQVzz/h, for the isotope's tabulated quadrupole moment Q (Stone, IAEA, INDC(NDS)-0833, 2021). A site's number counts its element's sites in the structure's order.", "Spin–orbit coupling is left out, which can move the gradients at and beside W. In our tests it moved some heavy elements' by next to nothing, and Bi's in Bi₂Se₃ by over half.", "We haven't compared a gradient at W with measurement, so the known error doesn't cover it."], "caution": "Some of these results are doubtful; see the notes after them.", "structure": {"cell": {"a": 8.422, "b": 8.61, "c": 4.433}, "sites": [["Mg", "4c", 0, 0.1101, 0.25], ["Mg", "8g", 0.2496, 0.3731, 0.25], ["W", "4c", 0, 0.6295, 0.25], ["N", "4c", 0, 0.8576, 0.25], ["N", "8g", 0.2314, 0.6203, 0.25]], "relaxed_in": "r²SCAN", "starting_structure": "a guess, made by putting other elements into a known structure and scaling its cell"}, "values": {"sites": {"Mg1": {"Vzz_1e21_V_per_m2": 1.0, "asymmetry": 0.03, "isotope": "25Mg", "quadrupole_coupling_size_MHz": 4.82, "highest_NQR_line_MHz": 1.45}, "Mg2": {"Vzz_1e21_V_per_m2": -0.97, "asymmetry": 0.18, "isotope": "25Mg", "quadrupole_coupling_size_MHz": 4.64, "highest_NQR_line_MHz": 1.38}, "W": {"Vzz_1e21_V_per_m2": -72.7, "asymmetry": 0.44}, "N1": {"Vzz_1e21_V_per_m2": -3.13, "asymmetry": 0.77, "Vzz_axis": "along a (towards a neighbouring Mg)", "isotope": "14N", "quadrupole_coupling_size_MHz": 1.55, "highest_NQR_line_MHz": 1.46}, "N2": {"Vzz_1e21_V_per_m2": -3.18, "asymmetry": 0.96, "Vzz_axis": "at 22° to its shortest bond (to W)", "isotope": "14N", "quadrupole_coupling_size_MHz": 1.57, "highest_NQR_line_MHz": 1.56}}}, "ground_state": {"method": "r²SCAN", "program": "dft", "energy_above_hull_meV_per_atom": 189, "magnetic_order": "none"}, "notes_on_the_results": {"notes": ["By Löwdin's projections, N1's p orbital along the axis of Vzz holds 1.68 electrons, and the two across it 1.54 each on average; N2's p orbital along the axis of Vzz holds 1.64 electrons, and the two across it 1.53 each on average. These counts move charge from anions to cations, so they compare only between sites with like neighbours, and to about 0.03 electron. In our tests an imbalance of under 0.2 electron followed the gradient poorly.", "At Mg1, Mg2 and W, a coarser mesh of k-points may change the gradient by up to a quarter, or by 0.04 × 10²¹ V/m² where it is small.", "Where the asymmetry is near 1, Vzz's sign and axis say little.", "The remaining notes are on the crystal's structure and ground state.", "The crystal's relaxation moved far from the starting structure.", "The ground state's bands, in r²SCAN, touch or overlap only slightly, and that functional can close a real gap."]}, "run_times": {"this_property": ["r²SCAN single point with electric field gradients, 2 runs (14 atoms): 7 s (512 k-points) and 10 s (1,134 k-points) on 16 vCPUs (AMD EPYC).", "r²SCAN single point (14 atoms, 512 k-points): 10 s on 16 vCPUs (AMD EPYC).", "Together these used 7.2 vCPU-minutes."]}}